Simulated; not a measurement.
{"formula": "CuZn2InSe4", "space_group": "I-42m", "property": "band gap", "method": {"name": "HSE06, without phonons or spin–orbit coupling, but for the values that name the coupling", "program": "dft", "known_error": "In our tests on 80 compounds of Cu or Ag, HSE06 missed the measured gap by 0.35 eV on average, and was usually too narrow."}, "values": {"band_gap_eV": 1.44, "gap_type": "direct", "valence_top_at": "Γ", "conduction_bottom_at": "Γ", "least_direct_gap_eV": 1.44, "band_gap_with_spin_orbit_eV": 1.38}, "structure": {"cell": {"a": 5.734, "c": 11.498}, "sites": [["Cu", "2a", 0, 0, 0], ["Zn", "4d", 0, 0.5, 0.25], ["In", "2b", 0, 0, 0.5], ["Se", "8i", 0.2356, 0.2356, 0.1284]], "relaxed_in": "r²SCAN", "starting_structure": "a calculated one from the Materials Project"}, "ground_state": {"method": "r²SCAN", "program": "dft", "energy_above_hull_meV_per_atom": 5, "band_gap_eV": 0.71, "magnetic_order": "none"}, "notes_on_the_results": {"notes": ["The gap with spin–orbit coupling is HSE06's, less the 0.06 eV that the coupling takes from the gap in r²SCAN on this structure."]}, "run_times": {"this_property": ["HSE06 single point (8 atoms, 75 k-points): 42 s on 16 vCPUs (Intel Xeon).", "r²SCAN+SOC single point with band energies (8 atoms, 75 k-points, with a search for the band edges): 63 s on 16 vCPUs (AMD EPYC).", "Together these used 28 vCPU-minutes.", "Of these, the runs added for a study of the band edges with spin–orbit coupling used 17 vCPU-minutes."]}}